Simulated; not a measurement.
{"formula": "Zr3IrC", "space_group": "Cmcm", "property": "relaxed structure and formation energy", "method": {"name": "r²SCAN", "program": "dft", "known_error": "On alloys and other crystals with few anions or none in our tests, it missed measured formation enthalpies by 0.05 eV per atom and volumes by 1.5% on average. Its competing phases and elements may have used any of our builds. Put on one zero, their energies agreed within 0.13 meV per atom in nine of ten, but about one magnetic run in fifty ended in another state."}, "notes": ["A learned potential took the relaxation's first steps, and DFT finished it. No distortion of lower symmetry was looked for, except any that an order of spins or orbitals brings, so the crystal may be unstable against one.", "The values with spin–orbit coupling rest on a further run, with no atom moved. All the others leave it out.", "The hull is built from a list of measured and predicted phases of these elements, in the same method. Most of those were relaxed by a learned potential and then loosely by DFT, which in a few left the potential's cell as it was.", "In our tests the cohesive energies of 22 transition metals missed by 0.4 eV per atom on average, and a compound carries its elements' errors in proportion.", "The states at the Fermi level are averaged over about 0.1 eV.", "A label such as Zr1 counts that element's sites, in the structure's order.", "The formation energy is relative to ω-Zr (lower in r²SCAN than its usual form), fcc Ir and graphite.", "Our list of phases has no other structure of this formula, so none was compared."], "values": {"formation_energy_eV_per_atom": -0.837, "energy_above_hull_meV_per_atom": 39, "cohesive_energy_eV_per_atom": 7.2, "band_gap_eV": 0.0, "states_at_fermi_level_per_eV_per_atom": 0.77, "unenhanced_sommerfeld_coefficient_mJ_per_K2_per_mol_of_atoms": 1.82, "density_g_per_cm3": 9.1, "volume_Å3_per_atom": 17.43, "magnetic_order": "none", "formation_energy_with_spin_orbit_eV_per_atom": -0.838, "band_gap_with_spin_orbit_eV": 0.0, "states_at_fermi_level_with_spin_orbit_per_eV_per_atom": 0.77, "dimensions_of_bonding": 3, "is_polar": false, "nearest_neighbours_Å": {"Zr–C": 2.32, "Zr–Ir": 2.74}, "neighbours": {"Zr1": "2 C at 2.34 Å (145° apart), 2 Ir at 2.74 Å and 10 Zr (4 at 3.26, 4 at 3.34 and 2 at 3.35 Å)", "Zr2": "2 C at 2.32 Å (92° apart), 3 Ir (2 at 2.78 and 1 at 3.08 Å) and 10 Zr at 3.22 to 3.43 Å", "Ir": "8 Zr (2 at 2.74, 4 at 2.78 and 2 at 3.08 Å)", "C": "6 Zr (4 at 2.32 and 2 at 2.34 Å) [CZr₆ octahedron]"}, "shortest_distances_of_other_pairs_Å": {"Ir–Ir": 3.35}, "lowest_mixture_of_other_formulas": [{"formula": "Zr6C5", "space_group": "C2/m", "share_of_atoms": 0.44, "formation_energy_eV_per_atom": -0.975, "structure_is_from": "Alexandria"}, {"formula": "Zr5Ir3", "space_group": "P6_122", "share_of_atoms": 0.32, "formation_energy_eV_per_atom": -0.825, "structure_is_from": "the Materials Project"}, {"formula": "Zr2Ir", "space_group": "Pnma", "share_of_atoms": 0.24, "formation_energy_eV_per_atom": -0.765, "structure_is_from": "Alexandria"}], "energy_above_that_mixture_meV_per_atom": 39}, "structure": {"cell": {"a": 3.351, "b": 11.662, "c": 8.922}, "sites": [["Zr", "4c", 0, 0.061, 0.25], ["Zr", "8f", 0, 0.3697, 0.0603], ["Ir", "4c", 0, 0.7464, 0.25], ["C", "4a", 0, 0, 0]], "relaxed_in": "r²SCAN", "before_relaxation": {"source": "a calculated one, made by putting other elements into a structure from the Materials Project or the Crystallography Open Database and relaxing it with the learned potential PET-OMat", "space_group": "Cmcm", "cell": {"a": 3.336, "b": 11.691, "c": 8.938}, "sites": [["Zr", "4c", 0, 0.0588, 0.25], ["Zr", "8f", 0, 0.3693, 0.0569], ["Ir", "4c", 0, 0.746, 0.25], ["C", "4a", 0, 0, 0]]}}, "notes_on_the_results": {"notes": ["No lower state came from starting with parallel spins."]}, "run_times": {"relaxation_and_ground_state": ["r²SCAN single point, 5 runs (10 atoms): from 12 s (180 k-points, light settings) to 29 s (576 k-points) on 4 vCPUs (AMD EPYC), summing to 1.8 min.", "r²SCAN relaxation, 2 runs (10 atoms): 13 s (288 k-points, 7 steps) and 19 s (576 k-points, 5 steps) on 16 vCPUs (AMD EPYC).", "r²SCAN single point with band energies (10 atoms, 288 k-points, bands at 242 k-points): 15 s on 16 vCPUs (AMD EPYC).", "r²SCAN single point with density of states (10 atoms, 108 k-points, 864-point k-mesh for the density of states): 10 s on 16 vCPUs (AMD EPYC).", "r²SCAN+SOC single point with density of states (10 atoms, 108 k-points, 864-point k-mesh for the density of states): 30 s on 16 vCPUs (AMD EPYC).", "Together these used 30 vCPU-minutes."]}}